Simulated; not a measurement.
{"formula": "Ca5PdPt2", "space_group": "I4/mcm", "property": "orbital make-up of the electronic states", "method": {"name": "r²SCAN, with Löwdin's projections of the states", "program": "our DFT code", "known_error": "In our tests on 61 crystals, our DFT code and VASP agreed within 0.05 eV on a centre and 1 point on a share nine times in ten, but another choice of orbitals often changes a share by 10 to 60% of itself, and typically moves a centre by 0.1 eV, or by 0.3 for an early metal's d and 0.7 for a metal's p."}, "notes": ["Our DFT code projects the states on free atoms' orbitals, made orthogonal by Löwdin's method, and our own script averages over energy, so counts and shares are approximate.", "A shell's centre is the mean energy of the middle 80% of its filled states, over all its element's atoms, and its marks are the means around their 10% and 90% points. Its count includes its share of the bonds, so a formally empty shell has one too.", "Energies are from the Fermi level, and states are counted down to −12 eV. A shell may have gaps between its marks, so its centre is a mean and needn't be a level. Weight in a distant band can pull a mark far out, and the centre too.", "Densities of states are of both spins, and are converged to about 5%, except beside narrow peaks and in dips. Those at the Fermi level are averaged over about 0.1 eV, so beside a steep edge they take in its tail.", "The empty d shell of Ca is projected on for the shares, and not for the counts.", "The d shell of Ca is wide enough to take in part of the neighbours' states, so its weight at the Fermi level can be too high.", "These states are calculated without spin–orbit coupling, which would split Pt 5d."], "caution": "Some of these results are doubtful; see the notes after them.", "values": {"filled_shells": {"Pd 4d": {"electrons_per_atom": 9.7, "centre_eV": -2.53, "lower_mark_eV": -2.8, "upper_mark_eV": -2.4}, "Pt 5d": {"electrons_per_atom": 9.5, "centre_eV": -3.1, "lower_mark_eV": -3.9, "upper_mark_eV": -2.1}}, "states_at_the_fermi_level_per_eV_per_atom": 0.37, "mean_states_per_eV_per_atom_in_ranges_from_the_fermi_level": {"−1.5 to 0 eV": 0.32, "−0.3 to 0 eV": 0.48, "0 to 0.3 eV": 0.49, "0 to 1.5 eV": 0.66}, "shares_at_the_fermi_level_percent": {"Ca 3d": 44, "Pt 5d": 7, "Pd 4d": 2, "the rest": 47}, "states_at_the_fermi_level_per_eV_per_atom_of_its_element": {"Ca 3d": 0.26, "Pd 4d": 0.068, "Pt 5d": 0.11}}, "structure": {"cell": {"a": 7.643, "c": 14.126}, "sites": [["Ca", "4c", 0, 0, 0], ["Ca", "16l", 0.1715, 0.6715, 0.1394], ["Pd", "4a", 0, 0, 0.25], ["Pt", "8h", 0.3732, 0.8732, 0]], "relaxed_in": "r²SCAN", "starting_structure": "a calculated one from the Alexandria database"}, "ground_state": {"method": "r²SCAN", "program": "our DFT code", "energy_above_hull_meV_per_atom": 7, "magnetic_order": "none"}, "notes_on_the_results": {"notes": ["Within 1.5 eV of the Fermi level the density of states, per eV and atom and averaged over about 0.1 eV, is highest (1.46) at the upper end of that range. Within 1.5 eV of the Fermi level it is lowest (0.18) at −1.35 eV.", "The rest of the states lies in shells that aren't named, such as most elements' outer s, or in no orbital, as between the atoms. At the Fermi level it is so large that the named shells are a poor description. Most metals' empty p shells aren't projected on, so their neighbours' counts and shares take in part of that weight."]}, "run_times": {"this_property": ["Our DFT code, r²SCAN single point with density of states, 2 runs (16 atoms, 6×6×6 k-mesh, 10×10×10 k-mesh for the density of states): 39 to 43 s each on 16 vCPUs (AMD EPYC).", "Of these, the runs added for the analysis of the shells (methods run: r²SCAN) used 10 vCPU-minutes.", "Of these, the runs added for the analysis of the Fermi level (methods run: r²SCAN) used 11 vCPU-minutes.", "A calculation may also rest on runs that weren't added for it."]}}